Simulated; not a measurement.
{"formula": "Pt2PdAl", "space_group": "Fmmm", "property": "Bader charges", "method": {"name": "r²SCAN, with Bader's analysis of the density", "program": "our DFT code", "known_error": "In our tests on over 100 crystals, our DFT code's and VASP's mean charges of an element differed by 0.01 e in the median, and by about 0.3 e at most, in perchlorates, where our DFT code's match a calculation with all the electrons."}, "notes": ["A Bader charge is not an oxidation state: in a salt it's usually smaller, and in an alloy it also counts how the atoms share the space.", "Our own script averages the atoms' charges, and gives any maximum of the density on a bond between two like atoms of a non-metal or metalloid to those atoms.", "Electrons between the atoms, as in an electride, count as an atom's unless the density has a maximum there.", "The values leave out spin–orbit coupling."], "structure": {"cell": {"a": 7.648, "b": 7.71, "c": 7.958}, "sites": [["Pt", "8f", 0.25, 0.25, 0.25], ["Pt", "8h", 0, 0.2044, 0], ["Pd", "8g", 0.2987, 0, 0], ["Al", "8i", 0, 0, 0.2477]], "relaxed_in": "r²SCAN", "starting_structure": "a calculated one from the Alexandria database"}, "values": {"mean_charges_e": {"Pt": -0.85, "Pd": -0.44, "Al": 2.15}, "mean_basin_volumes_Å3": {"Pt": 18.8, "Pd": 15.8, "Al": 5.1}}, "ground_state": {"method": "r²SCAN", "program": "our DFT code", "energy_above_hull_meV_per_atom": 3, "magnetic_order": "none"}, "run_times": {"this_property": ["Our DFT code, r²SCAN single point with Bader charges (8 atoms, 9×9×9 k-mesh): 21 s on 4 vCPUs (AMD EPYC)."]}}